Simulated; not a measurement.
{"formula": "C14H13ClCuN2O6", "space_group": "P-1", "property": "electric field gradients and quadrupole couplings", "method": {"name": "r²SCAN+rVV10", "program": "dft", "known_error": "In our tests on 74 crystals, none a known magnet or with a U, 83 quadrupole couplings lay typically 10% from the measured ones, but small ones can be far off, and in four salts with nearly degenerate d orbitals Fe's Mössbauer splittings were mostly 1.6 to 3 times too large."}, "notes": ["The gradients are for atoms at rest. Vzz is the tensor's principal value of largest size. A coupling is the size of eQVzz/h, for the isotope's tabulated quadrupole moment Q (Stone, IAEA, INDC(NDS)-0833, 2021). A site's number counts its element's sites in the structure's order.", "The gradients are those of the magnetic state, whose order, uneven filling of the orbitals or slight distortion can give a site a gradient or an asymmetry that the structure's symmetry forbids. Where it makes a site's atoms differ, the largest is given. An NQR line leaves out the hyperfine field of that order, which would split it.", "Our tests had no ²H, and no ¹⁴N in a molecule. Where water or a CH₃, NH₃ or NH₄ group turns, a measured coupling is an average, and can be far smaller.", "The remaining notes are on the crystal's structure and ground state.", "r²SCAN binds monovalent Cu in oxides too weakly against divalent Cu and the metal, by about 0.1 eV for each Cu atom in our test against measurement. So it makes Cu₂O unstable against CuO and Cu, though the real one is stable. r²SCAN binds monovalent Cu in halides too weakly against divalent Cu and the metal, by 0.3 to 0.5 eV for each Cu atom in our tests against measurement. So it makes the real CuCl, CuBr and CuI unstable, and halides with less Cu too stable.", "Without a U, the gap in r²SCAN+rVV10 of a compound with moments on an open d shell can be several times too narrow.", "r²SCAN+rVV10 can choose the wrong magnetic order, or give one to a crystal that really has none."], "caution": "Some of these results are doubtful; see the notes after them.", "structure": {"cell": {"a": 7.613, "b": 7.785, "c": 14.531, "alpha": 83.54, "beta": 85.78, "gamma": 56.04}, "sites": [["N", "2i", 0.1377, 0.1915, 0.1093], ["N", "2i", 0.2488, 0.0338, 0.3742], ["H", "2i", 0.0358, 0.675, 0.1448], ["H", "2i", 0.1448, 0.9466, 0.8216], ["H", "2i", 0.2003, 0.5877, 0.7584], ["H", "2i", 0.202, 0.3026, 0.4146], ["H", "2i", 0.1959, 0.257, 0.7306], ["H", "2i", 0.2275, 0.6429, 0.338], ["H", "2i", 0.2595, 0.7121, 0.0206], ["H", "2i", 0.26, 0.8528, 0.6324], ["H", "2i", 0.2988, 0.6312, 0.5107], ["H", "2i", 0.348, 0.6856, 0.8532], ["H", "2i", 0.3547, 0.7692, 0.1861], ["H", "2i", 0.4022, 0.1909, 0.0654], ["H", "2i", 0.4836, 0.5939, 0.3206], ["Cu", "2i", 0.2098, 0.1232, 0.2419], ["C", "2i", 0.0161, 0.2816, 0.9265], ["C", "2i", 0.0458, 0.7796, 0.9131], ["C", "2i", 0.1096, 0.7369, 0.0047], ["C", "2i", 0.1811, 0.7889, 0.8348], ["C", "2i", 0.2038, 0.256, 0.9505], ["C", "2i", 0.2099, 0.2338, 0.6004], ["C", "2i", 0.225, 0.1549, 0.4389], ["C", "2i", 0.23, 0.0944, 0.5325], ["C", "2i", 0.2595, 0.2091, 0.0432], ["C", "2i", 0.2579, 0.9028, 0.5597], ["C", "2i", 0.2785, 0.848, 0.3995], ["C", "2i", 0.2812, 0.7791, 0.4923], ["C", "2i", 0.3144, 0.7171, 0.3236], ["C", "2i", 0.3359, 0.2927, 0.8803], ["O", "2i", 0.1415, 0.7383, 0.7509], ["O", "2i", 0.1805, 0.1759, 0.6862], ["O", "2i", 0.2216, 0.3831, 0.5787], ["O", "2i", 0.2488, 0.8404, 0.2373], ["O", "2i", 0.2718, 0.3471, 0.7972], ["O", "2i", 0.5004, 0.7259, 0.0939], ["Cl", "2i", 0.3299, 0.3259, 0.2418]], "relaxed_in": "r²SCAN+rVV10", "starting_structure": "a measured one from the Crystallography Open Database"}, "values": {"sites": {"N1": {"Vzz_1e21_V_per_m2": -5.35, "asymmetry": 0.07, "isotope": "14N", "quadrupole_coupling_size_MHz": 2.64, "highest_NQR_line_MHz": 2.03}, "N2": {"Vzz_1e21_V_per_m2": -5.31, "asymmetry": 0.08, "isotope": "14N", "quadrupole_coupling_size_MHz": 2.63, "highest_NQR_line_MHz": 2.02}, "H1": {"Vzz_1e21_V_per_m2": 2.75, "asymmetry": 0.03, "isotope": "2H", "quadrupole_coupling_size_MHz": 0.19, "highest_NQR_line_MHz": 0.144}, "H2": {"Vzz_1e21_V_per_m2": 2.68, "asymmetry": 0.08, "isotope": "2H", "quadrupole_coupling_size_MHz": 0.185, "highest_NQR_line_MHz": 0.143}, "H3": {"Vzz_1e21_V_per_m2": 3.02, "asymmetry": 0.16, "isotope": "2H", "quadrupole_coupling_size_MHz": 0.209, "highest_NQR_line_MHz": 0.165}, "H4": {"Vzz_1e21_V_per_m2": 2.79, "asymmetry": 0.06, "isotope": "2H", "quadrupole_coupling_size_MHz": 0.193, "highest_NQR_line_MHz": 0.147}, "H5": {"Vzz_1e21_V_per_m2": 2.47, "asymmetry": 0.15, "isotope": "2H", "quadrupole_coupling_size_MHz": 0.171, "highest_NQR_line_MHz": 0.135}, "H6": {"Vzz_1e21_V_per_m2": 2.65, "asymmetry": 0.09, "isotope": "2H", "quadrupole_coupling_size_MHz": 0.183, "highest_NQR_line_MHz": 0.141}, "H7": {"Vzz_1e21_V_per_m2": 2.72, "asymmetry": 0.07, "isotope": "2H", "quadrupole_coupling_size_MHz": 0.188, "highest_NQR_line_MHz": 0.144}, "H8": {"Vzz_1e21_V_per_m2": 2.7, "asymmetry": 0.04, "isotope": "2H", "quadrupole_coupling_size_MHz": 0.187, "highest_NQR_line_MHz": 0.142}, "H9": {"Vzz_1e21_V_per_m2": 2.74, "asymmetry": 0.07, "isotope": "2H", "quadrupole_coupling_size_MHz": 0.189, "highest_NQR_line_MHz": 0.145}, "H10": {"Vzz_1e21_V_per_m2": 2.62, "asymmetry": 0.09, "isotope": "2H", "quadrupole_coupling_size_MHz": 0.181, "highest_NQR_line_MHz": 0.14}, "H11": {"Vzz_1e21_V_per_m2": 2.4, "asymmetry": 0.17, "isotope": "2H", "quadrupole_coupling_size_MHz": 0.166, "highest_NQR_line_MHz": 0.131}, "H12": {"Vzz_1e21_V_per_m2": 2.79, "asymmetry": 0.05, "isotope": "2H", "quadrupole_coupling_size_MHz": 0.193, "highest_NQR_line_MHz": 0.147}, "H13": {"Vzz_1e21_V_per_m2": 2.62, "asymmetry": 0.1, "isotope": "2H", "quadrupole_coupling_size_MHz": 0.181, "highest_NQR_line_MHz": 0.14}, "Cu": {"Vzz_1e21_V_per_m2": -10.6, "asymmetry": 0.75, "Vzz_axis": "at 90° to its shortest bond (to N)", "isotope": "63Cu", "quadrupole_coupling_size_MHz": 56.2, "highest_NQR_line_MHz": 30.6}, "C1": {"Vzz_1e21_V_per_m2": 4.43, "asymmetry": 0.11}, "C2": {"Vzz_1e21_V_per_m2": 3.19, "asymmetry": 0.85}, "C3": {"Vzz_1e21_V_per_m2": 2.95, "asymmetry": 0.2}, "C4": {"Vzz_1e21_V_per_m2": 3.82, "asymmetry": 0.41}, "C5": {"Vzz_1e21_V_per_m2": 2.31, "asymmetry": 0.37}, "C6": {"Vzz_1e21_V_per_m2": 3.41, "asymmetry": 0.8}, "C7": {"Vzz_1e21_V_per_m2": 3.53, "asymmetry": 0.88}, "C8": {"Vzz_1e21_V_per_m2": 2.14, "asymmetry": 0.51}, "C9": {"Vzz_1e21_V_per_m2": 3.42, "asymmetry": 0.83}, "C10": {"Vzz_1e21_V_per_m2": 4.55, "asymmetry": 0.2}, "C11": {"Vzz_1e21_V_per_m2": 3.19, "asymmetry": 0.84}, "C12": {"Vzz_1e21_V_per_m2": 2.77, "asymmetry": 0.2}, "C13": {"Vzz_1e21_V_per_m2": 4.06, "asymmetry": 0.3}, "C14": {"Vzz_1e21_V_per_m2": 3.66, "asymmetry": 0.28}, "O1": {"Vzz_1e21_V_per_m2": 15.3, "asymmetry": 0.89, "isotope": "17O", "quadrupole_coupling_size_MHz": 9.46, "highest_NQR_line_MHz": 2.55}, "O2": {"Vzz_1e21_V_per_m2": 12.5, "asymmetry": 0.3, "isotope": "17O", "quadrupole_coupling_size_MHz": 7.75, "highest_NQR_line_MHz": 2.29}, "O3": {"Vzz_1e21_V_per_m2": -14.8, "asymmetry": 0.08, "isotope": "17O", "quadrupole_coupling_size_MHz": 9.16, "highest_NQR_line_MHz": 2.74}, "O4": {"Vzz_1e21_V_per_m2": 14.7, "asymmetry": 0.93, "isotope": "17O", "quadrupole_coupling_size_MHz": 9.09, "highest_NQR_line_MHz": 2.43}, "O5": {"Vzz_1e21_V_per_m2": -13.1, "asymmetry": 0.62, "isotope": "17O", "quadrupole_coupling_size_MHz": 8.13, "highest_NQR_line_MHz": 2.29}, "O6": {"Vzz_1e21_V_per_m2": -12.3, "asymmetry": 0.48, "isotope": "17O", "quadrupole_coupling_size_MHz": 7.61, "highest_NQR_line_MHz": 2.19}, "Cl": {"Vzz_1e21_V_per_m2": 13.8, "asymmetry": 0.18, "isotope": "35Cl", "quadrupole_coupling_size_MHz": 27.3, "highest_NQR_line_MHz": 13.7}}}, "ground_state": {"method": "r²SCAN+rVV10", "program": "dft", "energy_above_hull_meV_per_atom": 214, "magnetic_order": "ferromagnetic", "kind_of_order_is_decided_in_this_method": false}, "notes_on_the_results": {"notes": ["By Löwdin's projections, Cu's d orbitals hold 9.34 electrons, and dxy + dx²−y² − (dxz + dyz)/2 − dz² is −0.53, with z along the axis of Vzz. These counts move charge from anions to cations, so they compare only between sites with like neighbours, and to about 0.03 electron. A positive imbalance makes Vzz more positive, but uneven p orbitals, which aren't counted, often outweigh it.", "Where the asymmetry is near 1, Vzz's sign and axis say little.", "The remaining notes are on the crystal's structure and ground state.", "Its volume ends 6% smaller than in the measured structure from which it began. The calculation leaves out thermal and zero-point expansion.", "The magnetic order is undecided, since the lowest states are too close to rank with confidence. The spins lie 7.2 Å or more apart and hardly couple, so they would be paramagnetic at all but the lowest temperatures.", "The gap depends on the order: in r²SCAN+rVV10 and on the same k-points, another state, with opposed spins and no net moment, has a gap that is 0.09 eV wider."]}, "run_times": {"this_property": ["r²SCAN+rVV10 single point with electric field gradients (74 atoms, 80 k-points, spin-polarised): 4.1 min on 16 vCPUs (Intel Xeon).", "r²SCAN+rVV10 single point (74 atoms, 80 k-points, spin-polarised): 4.8 min on 16 vCPUs (Intel Xeon).", "Together these used 2.4 vCPU-hours."]}}